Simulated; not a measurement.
{"formula": "NiHfTeO6", "space_group": "P-31c", "property": "infrared spectrum", "method": {"name": "r²SCAN+U (U = 2.4 eV on Ni), from the harmonic vibrations at Γ and the Born charges, with those charges from Berry phases, and with the electronic permittivity in HSE06", "program": "dft", "known_error": "In our tests of r²SCAN on 200 measured infrared and Raman lines of 41 crystals, half of the frequencies were within 1.6% and nine in ten within 7%, soft ones worst, but no intensity was compared with a measurement; none of those tests was on a magnet."}, "notes": ["In our tests HSE06's electronic permittivity was 5% below the measured one in MnO, and 7 to 25% below PBEsol+U's in four oxides.", "By symmetry, the optical modes are 3A1g + 8Eg, seen in Raman spectra alone; 5A2u + 9Eu, seen in infrared spectra alone; and 4A1u + 5A2g, seen in neither.", "Only a few kinds of bond are examined in naming a mode's motion, so it may also stretch others.", "The lines are at their harmonic, transverse frequencies. Stability away from Γ wasn't calculated. Intensities are areas, averaged over directions and for a mole of the formula as it's written. A relative one has the largest as 100, and is null where symmetry forbids the line. Brackets give the direction of the field that is absorbed. Only the main shares of the kinetic energy are given.", "The values leave out spin–orbit coupling.", "The remaining notes are on the crystal's structure and ground state.", "In our tests on oxides of divalent Mn or Ni, the gap in r²SCAN with a U was mostly too narrow, by up to 1.8 eV.", "r²SCAN+U can choose the wrong magnetic order, or give one to a crystal that really has none."], "structure": {"cell": {"a": 5.247, "c": 8.796}, "sites": [["Ni", "2b", 0, 0, 0], ["Hf", "2c", "1/3", "2/3", 0.25], ["Te", "2d", "2/3", "1/3", 0.25], ["O", "12i", 0.0222, 0.3596, 0.6305]], "relaxed_in": "r²SCAN+U (U = 2.4 eV on Ni)", "starting_structure": "a calculated one from the Alexandria database"}, "values": {"infrared_active_lines": 14, "strongest_line_cm-1": 471, "its_intensity_km_per_mol": 2658, "total_intensity_km_per_mol": 6723, "highest_polar_longitudinal_frequency_cm-1": 725, "lines": [{"frequency_cm-1": 53, "symmetry": "A2g", "relative_intensity": null, "raman_active": false, "kinetic_energy": "Hf 86%"}, {"frequency_cm-1": 72, "symmetry": "Eg", "relative_intensity": null, "raman_active": true, "kinetic_energy": "Hf 51%, Te 30%, O 19%"}, {"frequency_cm-1": 82, "symmetry": "A2u (∥ c)", "relative_intensity": 0, "raman_active": false, "kinetic_energy": "Hf 54%, Te 34%"}, {"frequency_cm-1": 142, "symmetry": "A2g", "relative_intensity": null, "raman_active": false, "kinetic_energy": "Te 72%, O 20%"}, {"frequency_cm-1": 154, "symmetry": "Eu (⊥ c)", "relative_intensity": 0, "raman_active": false, "kinetic_energy": "Ni 90%"}, {"frequency_cm-1": 170, "symmetry": "Eu (⊥ c)", "relative_intensity": 2, "raman_active": false, "kinetic_energy": "Ni 80%"}, {"frequency_cm-1": 172, "symmetry": "A2u (∥ c)", "relative_intensity": 8, "raman_active": false, "kinetic_energy": "Ni 86%"}, {"frequency_cm-1": 193, "symmetry": "A1u", "relative_intensity": null, "raman_active": false, "kinetic_energy": "Ni 97%"}, {"frequency_cm-1": 215, "symmetry": "Eu (⊥ c)", "relative_intensity": 10, "raman_active": false, "kinetic_energy": "O 66%"}, {"frequency_cm-1": 234, "symmetry": "Eg", "relative_intensity": null, "raman_active": true, "kinetic_energy": "Hf 42%, Te 30%, O 28%"}, {"frequency_cm-1": 254, "symmetry": "A2u (∥ c)", "relative_intensity": 0, "raman_active": false, "kinetic_energy": "O 88%"}, {"frequency_cm-1": 254, "symmetry": "Eu (⊥ c)", "relative_intensity": 22, "raman_active": false, "kinetic_energy": "O 53%, Hf 26%"}, {"frequency_cm-1": 301, "symmetry": "Eg", "relative_intensity": null, "raman_active": true, "kinetic_energy": "O 95%"}, {"frequency_cm-1": 315, "symmetry": "A2g", "relative_intensity": null, "raman_active": false, "kinetic_energy": "O 96%"}, {"frequency_cm-1": 348, "symmetry": "Eu (⊥ c)", "relative_intensity": 32, "raman_active": false, "kinetic_energy": "O 72%, Te 27%"}, {"frequency_cm-1": 370, "symmetry": "Eg", "relative_intensity": null, "raman_active": true, "kinetic_energy": "O 75%, Te 24%"}, {"frequency_cm-1": 372, "symmetry": "A1u", "relative_intensity": null, "raman_active": false, "kinetic_energy": "O 97%"}, {"frequency_cm-1": 409, "symmetry": "A1g", "relative_intensity": null, "raman_active": true, "kinetic_energy": "O 100%"}, {"frequency_cm-1": 471, "symmetry": "Eu (⊥ c)", "relative_intensity": 100, "raman_active": false, "kinetic_energy": "O 89%"}, {"frequency_cm-1": 487, "symmetry": "Eg", "relative_intensity": null, "raman_active": true, "kinetic_energy": "O 93%"}, {"frequency_cm-1": 492, "symmetry": "A2u (∥ c)", "relative_intensity": 30, "raman_active": false, "kinetic_energy": "O 84%"}, {"frequency_cm-1": 506, "symmetry": "A2g", "relative_intensity": null, "raman_active": false, "kinetic_energy": "O 96%"}, {"frequency_cm-1": 507, "symmetry": "Eg", "relative_intensity": null, "raman_active": true, "kinetic_energy": "O 100%"}, {"frequency_cm-1": 535, "symmetry": "Eu (⊥ c)", "relative_intensity": 17, "raman_active": false, "kinetic_energy": "O 99%"}, {"frequency_cm-1": 569, "symmetry": "Eu (⊥ c)", "relative_intensity": 3, "raman_active": false, "kinetic_energy": "O 98%", "motion": "stretches Te–O"}, {"frequency_cm-1": 569, "symmetry": "Eg", "relative_intensity": null, "raman_active": true, "kinetic_energy": "O 99%", "motion": "stretches Te–O"}, {"frequency_cm-1": 576, "symmetry": "A2u (∥ c)", "relative_intensity": 16, "raman_active": false, "kinetic_energy": "O 90%", "motion": "stretches Te–O"}, {"frequency_cm-1": 623, "symmetry": "Eg", "relative_intensity": null, "raman_active": true, "kinetic_energy": "O 92%", "motion": "stretches Te–O"}, {"frequency_cm-1": 634, "symmetry": "A1u", "relative_intensity": null, "raman_active": false, "kinetic_energy": "O 99%"}, {"frequency_cm-1": 641, "symmetry": "Eu (⊥ c)", "relative_intensity": 10, "raman_active": false, "kinetic_energy": "O 93%", "motion": "stretches Te–O"}, {"frequency_cm-1": 642, "symmetry": "A1g", "relative_intensity": null, "raman_active": true, "kinetic_energy": "O 100%"}, {"frequency_cm-1": 665, "symmetry": "A1g", "relative_intensity": null, "raman_active": true, "kinetic_energy": "O 100%", "motion": "stretches Te–O"}, {"frequency_cm-1": 677, "symmetry": "A1u", "relative_intensity": null, "raman_active": false, "kinetic_energy": "O 100%", "motion": "stretches Te–O"}, {"frequency_cm-1": 689, "symmetry": "A2g", "relative_intensity": null, "raman_active": false, "kinetic_energy": "O 83%", "motion": "stretches Te–O"}]}, "ground_state": {"method": "r²SCAN+U", "program": "dft", "energy_above_hull_meV_per_atom": 129, "magnetic_order": "antiferromagnetic"}, "notes_on_the_results": {"notes": ["The Born charges, as means over directions and each element's atoms, are 2.52 for Ni, 5.06 for Hf, 5.00 for Te and −2.10 for O. A line's dipole needn't follow from the mean Born charges, since their principal values run from 3.51 to 5.83 for Hf and from −2.82 to −1.14 for O."]}, "run_times": {"this_property": ["r²SCAN+U finite-difference Γ-point phonons with their ground state (18 atoms, 48 k-points, spin-polarised): 4.1 min on 16 vCPUs (Intel Xeon).", "r²SCAN+U single point with Berry-phase polarisation (18 atoms, 75 k-points, spin-polarised): 36 s on 4 vCPUs (Intel Xeon).", "r²SCAN+U single point with Berry-phase polarisation, 9 runs (18 atoms, 75 k-points, spin-polarised): 20 to 48 s each on 16 vCPUs (Intel Xeon), summing to 4.9 min.", "HSE06 single point (18 atoms, 18 k-points, spin-polarised): 37 s on 16 vCPUs (Intel Xeon).", "HSE06 DFPT permittivity and Born charges with their ground state (18 atoms, 18 k-points, further k-points of its own for the field's response, spin-polarised): 8.5 min on 16 vCPUs (Intel Xeon).", "Together these used 4.9 vCPU-hours."]}}